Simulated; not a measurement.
{"series": "Selective deposition: Ru(EtCp)(NC₄H₄) [(ethylcyclopentadienyl)(pyrrolyl)ruthenium], with no inhibitor, on two surfaces. The first is bare Ru(0001), and the second is each member in turn", "what_changes": "the second surface", "about": "These values are gathered from the members' own records, and the series may have further members that aren't given here. A pair of members is compared in the methods that have both. The methods disagree on it if two put it in opposite orders, each by more than any stated margin, and it's otherwise too close to tell if one is within that margin. Signs are counted likewise. A percentage is null where the mean size is within the margin. Agreement between methods doesn't show that they're right.", "quantities": [{"quantity": "log₁₀ of the precursor's uptake on the first surface over that on the second, at 250 °C", "methods_and_checks": ["Plane-wave PAW DFT, on periodic slabs. Learned potentials quenched any glass and proposed the poses and paths, and r²SCAN+rVV10 refined the lowest, so it gives the structures, bond lengths and charges. The other functionals' energies are single points on those structures, with hybrids only where the slab has a gap. A lower pose or path may exist, and only a few sorts of first reaction were searched. Rates are by transition-state theory, with the precursor at 10 Pa, and some vibrations only estimated. They can't exceed the collisions, so methods that reach that limit agree whatever their barriers. The precursor's uptake is how often an empty site gains it for at least a second. Where the bound molecule stays that long, every collision is assumed to count, less any that a calculated saddle before that state turns back. Otherwise it's the collisions times the chance of its likeliest reaction that leaves its central atom there. It has a range where a product can fall back or carry that atom off, or where the whole molecule, if it ignored its neighbours, would fill most sites but leaves within a second, as the further step that uses that state up takes a second or no time. Where r²SCAN+rVV10 has a by-product leave within that second, its calculated exit is the further step, and gives no range. A method that gives a member such a range has no value for it, so the tallies leave it out, and can overstate the agreement. An H that splits off on a metal is assumed not to return. rev-vdW-DF2 and optB88-vdW are close kin, so their agreement shows little. A star marks what is bound to the surface, and ·H a molecule or ligand that has taken up a hydrogen. This method's transition states missed our check against measurements: r²SCAN+rVV10 put 18 of 19, mostly of small molecules on silicon and metals, lower against the gas than experiments do, and was off by 0.38 eV on average (76% of their mean size, or 3.7 decades in a rate at 250 °C), and rev-vdW-DF2 by 0.30 eV (59%). A second check judged r²SCAN+rVV10's mean errors by pass marks that we fixed beforehand. Its measurements are mostly of small molecules, and its desorptions mostly of weakly bound ones, near 200 K. The 55 free-energy barriers to desorption from metals were 22% off, mostly too high, which passes, but is no better than guessing one value for all (rev-vdW-DF2 was 30% off, mostly too low, and misses). Without Au and Ag r²SCAN+rVV10's error is 32%, which would miss. The 31 on bare oxides and graphite were 18% off, which passes (rev-vdW-DF2 was 29% off, and misses). The 20 prefactors of desorption were 1.5 decades off, mostly too high, which only just passes, but is no better than guessing one value for all. The 16 free-energy barriers to a first reaction on metals were 26% off, mostly too low, which misses (rev-vdW-DF2 was 26% off, mostly too low, and misses). The 14 free-energy barriers to a layer's decomposition on metals were 51% off, mostly too high, which misses, and is no better than guessing one value for all (rev-vdW-DF2 was 50% off, and misses). The worst was four times too high, in a perfect layer that left its fragments no free site, and 3 more layers gave no value. The 10 chances that a precursor reacts at a collision were 4.2 decades off, too high in 8, which misses, and is no better than guessing one value for all (rev-vdW-DF2 was 4.0 decades off, too high in 8, and misses). About half of those references are our estimates from the dose that saturates a face, whereas the calculation is for its best site. The 12 chances that H₂ or CH₄ reacts at a collision with a metal were 1.6 decades off, too high in 12, which passes (rev-vdW-DF2 was 1.0 decades off, too high in 10, and passes). The 43 full layers' densities were 27% off, which misses. On metals the outcome was right for 42 of 43 molecules that react on heating, and 18 of 27 that leave whole, which misses. Another 5 of its slowest cases hadn't ended. No rate was checked for a precursor of Mo, Ru or Hf, on a native oxide, or for any precursor on a layer. Such calculations failed our test of whether they predict a measured selectivity. A kinetic rule, which we fixed beforehand, turned their energies into a call of growth on one surface, on the other, or with no selectivity. It was right for 22 of 50 published cases (44%), where always saying “no selectivity” is right for 25. Of the 25 selective cases it got 6 and had 3 backwards, and it called 9 of the other 25 selective. Where all the functionals agreed it was right for 19 of 38. On 24 further cases it got 11, as does that same guess. This tests the slabs, the energies and that rule together, and says nothing of any one energy's accuracy. The simpler comparisons of rates that are given here weren't tested themselves, and neither they nor the methods' agreement should be read as a forecast of whether or where a film grows. Each surface is one small, ideal patch, which is taken to stay as it is. A rate is that of the most reactive site that was found, however scarce, so a face with few such sites can seem as reactive as one with many. Steps, grain boundaries, dirt, later reactions, the precursor's decomposition in the gas and the growth of nuclei are left out, so a ratio of first steps' rates isn't a film's selectivity."], "members": [{"member": "AlN(0001), with NH₂ on three in four of the top Al atoms and NH₃ on the rest", "note": "By r²SCAN+rVV10, on Ru(0001) the precursor binds by 4.4 eV and stays, and is assumed to be taken up at every collision, which is an upper limit, as any barrier on its way in is left out. On Ru(0001) its bound state already has a bond far longer than in the gas, and so is partly reacted. On AlN the precursor is taken up by reacting (N–H* + Ru(EtCp)(NC₄H₄) → N–Ru(EtCp)* + pyrrole), at under 10^-10 s⁻¹. On AlN part of that reaction's way has no calculated top, so the rate may be too high. Its calculated uptake is at least tenfold faster on Ru(0001) by all 3 methods. Its binding on Ru(0001) has these doubts. The bound molecule comes within 2.4 Å of its periodic image, so its energy includes that contact. The bound molecule has a bond far longer than in the gas (Ru–C, by 99%), so it's only loosely called whole. Its binding, and the barriers that count from it, are those of a molecule that has already opened or partly come apart. Its reaction on AlN has these doubts. ", "r²SCAN+rVV10": 18.6, "rev-vdW-DF2": 19.0, "optB88-vdW": 15.7}, {"member": "amorphous Al₂O₃ with 7.2 OH per nm²", "note": "By r²SCAN+rVV10, on Ru(0001) the precursor binds by 4.4 eV and stays, and is assumed to be taken up at every collision, which is an upper limit, as any barrier on its way in is left out. On Ru(0001) its bound state already has a bond far longer than in the gas, and so is partly reacted. On Al₂O₃ the precursor is taken up by reacting (O–H* + Ru(EtCp)(NC₄H₄) → O–Ru(EtCp)* + pyrrole), at about 10^-1 s⁻¹, or at about 10^4 s⁻¹ if the whole molecule, which fills most sites but leaves within a second, is used up at once. On Al₂O₃ that uptake is an empty site's, but most sites hold the whole molecule, and so react at about 10^-4 s⁻¹. On Al₂O₃ that reaction may have an easier way than the one that is given, so the rate may be too low. Its calculated uptake is left undecided between the two by r²SCAN+rVV10 and rev-vdW-DF2, but within tenfold on the two by optB88-vdW. It's over 1 s⁻¹ on both by optB88-vdW. Its binding on Ru(0001) has these doubts. The bound molecule comes within 2.4 Å of its periodic image, so its energy includes that contact. The bound molecule has a bond far longer than in the gas (Ru–C, by 99%), so it's only loosely called whole. Its binding, and the barriers that count from it, are those of a molecule that has already opened or partly come apart. Its reaction on Al₂O₃ has these doubts. Another proposed path, which might be lower, came to nothing in DFT.", "optB88-vdW": 0.0}, {"member": "amorphous HfO₂ with 6.7 OH per nm²", "note": "By r²SCAN+rVV10, on Ru(0001) the precursor binds by 4.4 eV and stays, and is assumed to be taken up at every collision, which is an upper limit, as any barrier on its way in is left out. On Ru(0001) its bound state already has a bond far longer than in the gas, and so is partly reacted. On HfO₂ the precursor is taken up by reacting (O–H* + Ru(EtCp)(NC₄H₄) → O–Ru(EtCp)* + pyrrole), at about 10^-1 s⁻¹, or at about 10^4 s⁻¹ if the whole molecule, which fills most sites but leaves within a second, is used up at once. On HfO₂ that uptake is an empty site's, but most sites hold the whole molecule, and so react at about 10^-4 s⁻¹. On HfO₂ part of that reaction's way has no calculated top, so the rate may be too high. Its calculated uptake is left undecided between the two by r²SCAN+rVV10 and optB88-vdW, but at least tenfold faster on Ru(0001) by rev-vdW-DF2. It's over 1 s⁻¹ on both by optB88-vdW. Its binding on Ru(0001) has these doubts. The bound molecule comes within 2.4 Å of its periodic image, so its energy includes that contact. The bound molecule has a bond far longer than in the gas (Ru–C, by 99%), so it's only loosely called whole. Its binding, and the barriers that count from it, are those of a molecule that has already opened or partly come apart. Its reaction on HfO₂ has these doubts. Its rate, and any one energy for its whole equation, let the by-product leave as the product takes its settled form, which has more bonds to the face. No barrier to that was searched for, so the rate is an upper limit.", "rev-vdW-DF2": 6.7}, {"member": "amorphous SiO₂ with 4.1 OH per nm²", "note": "By r²SCAN+rVV10, on Ru(0001) the precursor binds by 4.4 eV and stays, and is assumed to be taken up at every collision, which is an upper limit, as any barrier on its way in is left out. On Ru(0001) its bound state already has a bond far longer than in the gas, and so is partly reacted. On SiO₂ the precursor is taken up by reacting (O–H* + Ru(EtCp)(NC₄H₄) → O–Ru(EtCp)* + pyrrole), at about 10^0 s⁻¹. On SiO₂ part of that reaction's way has no calculated top, so the rate may be too high. On SiO₂ that reaction may have an easier way than the one that is given, so the rate may be too low. Its calculated uptake is at least tenfold faster on Ru(0001) by r²SCAN+rVV10 and rev-vdW-DF2, but left undecided between the two by optB88-vdW. It's over 1 s⁻¹ on both by optB88-vdW. Its binding on Ru(0001) has these doubts. The bound molecule comes within 2.4 Å of its periodic image, so its energy includes that contact. The bound molecule has a bond far longer than in the gas (Ru–C, by 99%), so it's only loosely called whole. Its binding, and the barriers that count from it, are those of a molecule that has already opened or partly come apart. Its reaction on SiO₂ has these doubts. Its rate, and any one energy for its whole equation, let the by-product leave as the product takes its settled form, which has more bonds to the face. No barrier to that was searched for, so the rate is an upper limit. A path with a saddle 0.73 eV lower was passed over, for its poorer product or its other stages.", "r²SCAN+rVV10": 4.6, "rev-vdW-DF2": 4.8}, {"member": "amorphous Ta₂O₅ with 4.7 OH per nm²", "note": "By r²SCAN+rVV10, on Ru(0001) the precursor binds by 4.4 eV and stays, and is assumed to be taken up at every collision, which is an upper limit, as any barrier on its way in is left out. On Ru(0001) its bound state already has a bond far longer than in the gas, and so is partly reacted. On Ta₂O₅ the precursor is taken up by reacting (O–H* + Ru(EtCp)(NC₄H₄) → O–Ru(EtCp)* + pyrrole), at about 10^3 s⁻¹, or at about 10^4 s⁻¹ if the whole molecule, which fills most sites but leaves within a second, is used up at once. On Ta₂O₅ that uptake is an empty site's, but most sites hold the whole molecule, and so react at about 10^0 s⁻¹. Its calculated uptake is left undecided between the two by r²SCAN+rVV10 and rev-vdW-DF2, but within tenfold on the two by optB88-vdW. It's over 1 s⁻¹ on both by all 3 methods. Its binding on Ru(0001) has these doubts. The bound molecule comes within 2.4 Å of its periodic image, so its energy includes that contact. The bound molecule has a bond far longer than in the gas (Ru–C, by 99%), so it's only loosely called whole. Its binding, and the barriers that count from it, are those of a molecule that has already opened or partly come apart. Its reaction on Ta₂O₅ has these doubts. Its rate has the by-product leave before the product takes its settled form. If the two go together, the reaction may last more readily than its rate says, by up to 1.1 decades in r²SCAN+rVV10 at 250 °C. A path with a saddle 0.26 eV lower was passed over, for its poorer product or its other stages.", "optB88-vdW": 0.0}, {"member": "amorphous TiO₂ with 4.1 OH per nm²", "note": "By r²SCAN+rVV10, on Ru(0001) the precursor binds by 4.4 eV and stays, and is assumed to be taken up at every collision, which is an upper limit, as any barrier on its way in is left out. On Ru(0001) its bound state already has a bond far longer than in the gas, and so is partly reacted. On TiO₂ the precursor is taken up by reacting (O–H* + Ru(EtCp)(NC₄H₄) → O–Ru(EtCp)* + pyrrole), at about 10^4 s⁻¹. Its calculated uptake is within tenfold on the two by r²SCAN+rVV10 and optB88-vdW, but left undecided between the two by rev-vdW-DF2. It's over 1 s⁻¹ on both by all 3 methods. Its binding on Ru(0001) has these doubts. The bound molecule comes within 2.4 Å of its periodic image, so its energy includes that contact. The bound molecule has a bond far longer than in the gas (Ru–C, by 99%), so it's only loosely called whole. Its binding, and the barriers that count from it, are those of a molecule that has already opened or partly come apart.", "r²SCAN+rVV10": 0.2, "optB88-vdW": 0.0}, {"member": "hydroxylated monoclinic ZrO₂(-111), with 4.5 bridging OH per nm²", "note": "By r²SCAN+rVV10, on Ru(0001) the precursor binds by 4.4 eV and stays, and is assumed to be taken up at every collision, which is an upper limit, as any barrier on its way in is left out. On Ru(0001) its bound state already has a bond far longer than in the gas, and so is partly reacted. On ZrO₂ the precursor is taken up by reacting (O–H* + Ru(EtCp)(NC₄H₄) → O–Ru(EtCp)* + pyrrole), at about 10^0 s⁻¹, or at about 10^4 s⁻¹ if the whole molecule, which fills most sites but leaves within a second, is used up at once. On ZrO₂ part of that reaction's way has no calculated top, so the rate may be too high. On ZrO₂ that reaction may have an easier way than the one that is given, so the rate may be too low. Its calculated uptake is left undecided between the two by r²SCAN+rVV10 and optB88-vdW, but at least tenfold faster on Ru(0001) by rev-vdW-DF2. It's over 1 s⁻¹ on both by r²SCAN+rVV10 and optB88-vdW. Its binding on Ru(0001) has these doubts. The bound molecule comes within 2.4 Å of its periodic image, so its energy includes that contact. The bound molecule has a bond far longer than in the gas (Ru–C, by 99%), so it's only loosely called whole. Its binding, and the barriers that count from it, are those of a molecule that has already opened or partly come apart. Its reaction on ZrO₂ has these doubts. A stretch of its way has no located saddle, and a higher one may lie there. A path with a saddle 0.85 eV lower was passed over, for its poorer product or its other stages.", "rev-vdW-DF2": 6.4}, {"member": "β-Si₃N₄(0001) with 6.0 OH and 6.0 NH per nm²", "note": "By r²SCAN+rVV10, on Ru(0001) the precursor binds by 4.4 eV and stays, and is assumed to be taken up at every collision, which is an upper limit, as any barrier on its way in is left out. On Ru(0001) its bound state already has a bond far longer than in the gas, and so is partly reacted. On hydroxylated Si₃N₄ the precursor is taken up by reacting (O–H* + Ru(EtCp)(NC₄H₄) → O–Ru(EtCp)* + pyrrole), at about 10^-5 s⁻¹. Its calculated uptake is at least tenfold faster on Ru(0001) by all 3 methods. Its binding on Ru(0001) has these doubts. The bound molecule comes within 2.4 Å of its periodic image, so its energy includes that contact. The bound molecule has a bond far longer than in the gas (Ru–C, by 99%), so it's only loosely called whole. Its binding, and the barriers that count from it, are those of a molecule that has already opened or partly come apart.", "r²SCAN+rVV10": 9.6, "rev-vdW-DF2": 8.9, "optB88-vdW": 6.6}]}, {"quantity": "the precursor's binding energy on the first clean surface less that on the second, in eV, which is negative where the first binds it more strongly", "methods_and_checks": ["Plane-wave PAW DFT, on periodic slabs. Learned potentials quenched any glass and proposed the poses and paths, and r²SCAN+rVV10 refined the lowest, so it gives the structures, bond lengths and charges. The other functionals' energies are single points on those structures, with hybrids only where the slab has a gap. A lower pose or path may exist, and only a few sorts of first reaction were searched. This method's transition states missed our check against measurements: r²SCAN+rVV10 put 18 of 19, mostly of small molecules on silicon and metals, lower against the gas than experiments do, and was off by 0.38 eV on average (76% of their mean size, or 3.7 decades in a rate at 250 °C), and rev-vdW-DF2 by 0.30 eV (59%). A second check judged r²SCAN+rVV10's mean errors by pass marks that we fixed beforehand. Its measurements are mostly of small molecules, and its desorptions mostly of weakly bound ones, near 200 K. The 55 free-energy barriers to desorption from metals were 22% off, mostly too high, which passes, but is no better than guessing one value for all (rev-vdW-DF2 was 30% off, mostly too low, and misses). Without Au and Ag r²SCAN+rVV10's error is 32%, which would miss. The 31 on bare oxides and graphite were 18% off, which passes (rev-vdW-DF2 was 29% off, and misses). The 20 prefactors of desorption were 1.5 decades off, mostly too high, which only just passes, but is no better than guessing one value for all. The 16 free-energy barriers to a first reaction on metals were 26% off, mostly too low, which misses (rev-vdW-DF2 was 26% off, mostly too low, and misses). The 14 free-energy barriers to a layer's decomposition on metals were 51% off, mostly too high, which misses, and is no better than guessing one value for all (rev-vdW-DF2 was 50% off, and misses). The worst was four times too high, in a perfect layer that left its fragments no free site, and 3 more layers gave no value. The 10 chances that a precursor reacts at a collision were 4.2 decades off, too high in 8, which misses, and is no better than guessing one value for all (rev-vdW-DF2 was 4.0 decades off, too high in 8, and misses). About half of those references are our estimates from the dose that saturates a face, whereas the calculation is for its best site. The 12 chances that H₂ or CH₄ reacts at a collision with a metal were 1.6 decades off, too high in 12, which passes (rev-vdW-DF2 was 1.0 decades off, too high in 10, and passes). The 43 full layers' densities were 27% off, which misses. On metals the outcome was right for 42 of 43 molecules that react on heating, and 18 of 27 that leave whole, which misses. Another 5 of its slowest cases hadn't ended. No rate was checked for a precursor of Mo, Ru or Hf, on a native oxide, or for any precursor on a layer. These are calculated steps on ideal slabs, and no forecast of whether or where a film grows, even where the methods agree. A rule that we built on such steps called 22 of 50 published cases of selective deposition rightly (44%), where always saying “no selectivity” gets 25."], "members": [{"member": "AlN(0001), with NH₂ on three in four of the top Al atoms and NH₃ on the rest", "note": "Its binding on Ru(0001) has these doubts. The bound molecule comes within 2.4 Å of its periodic image, so its energy includes that contact. The bound molecule has a bond far longer than in the gas (Ru–C, by 99%), so it's only loosely called whole. Its binding, and the barriers that count from it, are those of a molecule that has already opened or partly come apart.", "r²SCAN+rVV10": -3.55, "rev-vdW-DF2": -3.22, "optB88-vdW": -2.92}, {"member": "amorphous Al₂O₃ with 7.2 OH per nm²", "note": "Its binding on Ru(0001) has these doubts. The bound molecule comes within 2.4 Å of its periodic image, so its energy includes that contact. The bound molecule has a bond far longer than in the gas (Ru–C, by 99%), so it's only loosely called whole. Its binding, and the barriers that count from it, are those of a molecule that has already opened or partly come apart.", "r²SCAN+rVV10": -2.38, "rev-vdW-DF2": -2.1, "optB88-vdW": -1.7}, {"member": "amorphous HfO₂ with 6.7 OH per nm²", "note": "Its binding on Ru(0001) has these doubts. The bound molecule comes within 2.4 Å of its periodic image, so its energy includes that contact. The bound molecule has a bond far longer than in the gas (Ru–C, by 99%), so it's only loosely called whole. Its binding, and the barriers that count from it, are those of a molecule that has already opened or partly come apart.", "r²SCAN+rVV10": -2.47, "rev-vdW-DF2": -2.32, "optB88-vdW": -1.92}, {"member": "amorphous SiO₂ with 4.1 OH per nm²", "note": "Its binding on Ru(0001) has these doubts. The bound molecule comes within 2.4 Å of its periodic image, so its energy includes that contact. The bound molecule has a bond far longer than in the gas (Ru–C, by 99%), so it's only loosely called whole. Its binding, and the barriers that count from it, are those of a molecule that has already opened or partly come apart.", "r²SCAN+rVV10": -2.86, "rev-vdW-DF2": -2.49, "optB88-vdW": -2.12}, {"member": "amorphous Ta₂O₅ with 4.7 OH per nm²", "note": "Its binding on Ru(0001) has these doubts. The bound molecule comes within 2.4 Å of its periodic image, so its energy includes that contact. The bound molecule has a bond far longer than in the gas (Ru–C, by 99%), so it's only loosely called whole. Its binding, and the barriers that count from it, are those of a molecule that has already opened or partly come apart.", "r²SCAN+rVV10": -2.4, "rev-vdW-DF2": -2.17, "optB88-vdW": -1.75}, {"member": "amorphous TiO₂ with 4.1 OH per nm²", "note": "Its binding on Ru(0001) has these doubts. The bound molecule comes within 2.4 Å of its periodic image, so its energy includes that contact. The bound molecule has a bond far longer than in the gas (Ru–C, by 99%), so it's only loosely called whole. Its binding, and the barriers that count from it, are those of a molecule that has already opened or partly come apart.", "r²SCAN+rVV10": -2.59, "rev-vdW-DF2": -2.39, "optB88-vdW": -2.03}, {"member": "hydroxylated monoclinic ZrO₂(-111), with 4.5 bridging OH per nm²", "note": "Its binding on Ru(0001) has these doubts. The bound molecule comes within 2.4 Å of its periodic image, so its energy includes that contact. The bound molecule has a bond far longer than in the gas (Ru–C, by 99%), so it's only loosely called whole. Its binding, and the barriers that count from it, are those of a molecule that has already opened or partly come apart.", "r²SCAN+rVV10": -2.69, "rev-vdW-DF2": -2.5, "optB88-vdW": -2.17}, {"member": "β-Si₃N₄(0001) with 6.0 OH and 6.0 NH per nm²", "note": "Its binding on Ru(0001) has these doubts. The bound molecule comes within 2.4 Å of its periodic image, so its energy includes that contact. The bound molecule has a bond far longer than in the gas (Ru–C, by 99%), so it's only loosely called whole. Its binding, and the barriers that count from it, are those of a molecule that has already opened or partly come apart.", "r²SCAN+rVV10": -3.29, "rev-vdW-DF2": -2.96, "optB88-vdW": -2.67}]}]}